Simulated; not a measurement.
{"step": "TaBr5* → TaBr4* + Br*", "covered_by": "Br*, 10 in the cell, or 6.5 a nm²", "face": "TaSi₂(10-12)", "about": "Part of a network of reactions for the thermal atomic layer deposition of TaSi2 on itself. The slab was cut from the crystal at rev-vdW-DF2's lattice (a = 4.800, c = 6.586 Å), and is 7.6 Å thick, with its lowest 52% of atoms held and Si outermost. In rev-vdW-DF2 it had the lowest surface energy of 24 endings of 6 low-index faces that aren't polar, each in its smallest cell, at chemical potentials midway between those of the film's equilibria with its two neighbouring solids. In rev-vdW-DF2's tests of this slab with Cl, CO and an adatom, a finer k-mesh than the energies' moved an energy of adsorption by up to 0.009 eV (0.6%), a wider cell (where the site was the same) by 0.01 eV (0.7%), and more held layers by 0.06 eV (3.8%), where the percentages are of those energies' mean size.", "method": "Plane-wave PAW DFT in our DFT code. rev-vdW-DF2 made the structures and vibrations, from starts that learned potentials proposed, and r²SCAN+rVV10, optB88-vdW and RPBE are single points on those structures. optB88-vdW is close kin to rev-vdW-DF2, so their agreement shows little. RPBE has no dispersion, so it binds large fragments too weakly, to the slab and to each other. A star marks what is adsorbed. Energies are electronic, with no zero-point energy unless they say so. PET-MAD ran with D3 dispersion. The slab is Ta27Si60, with its lowest 45 atoms held, in a cell of 1.53 nm² by 27.5 Å, with a dipole correction. Its k-mesh is 2×2 shifted for structures and 3×3 shifted for energies, which are extrapolated from a Gaussian smearing of 0.2 eV. Each energy had a search for lower electronic states. rev-vdW-DF2's also tested for a magnet, and the other methods have spin only where it found one. In a bond or a structure the slab's atoms are marked (s) and the layer's (l), and z is from the slab's highest atom under the layer alone. Atoms count as bonded within 1.22 times the sum of their covalent radii plus 0.1 Å, and hollows of different stacking aren't told apart. Wavenumbers are with the slab held still, so by the reduced mass the stretch of a bond to one of its atoms is too low, by up to about half where that atom is much the lighter. The layer is held still too, so the stretch of a heavy atom's bond to one of its light atoms can be several times too low. The layer's copies are spectators, and whatever the equation names is added to them. Every structure has that same count, which stay whole on the slab but are arranged anew, and its energy is taken against the layer alone, as its own search arranged it, which needn't be the lowest way. What is added can squeeze the spectators into the rest of a small cell, which can cost more than on a wide face at this coverage. Only a metal atom that is added, bare or in a complex, may bond to spectators, and not if one of its ligands is their like. Any other bond to one counts as another species, and so as another step. Whether such a layer would form, or last at a process's temperature, isn't tested here. Each reactant and product is at its lowest found, in a cell of its own with the whole layer. But TaBr5* was sought by landing the free molecule, so a lower form may lie behind a barrier. A path may pass through such a form, and the values still count from the given one.", "the_layer_alone_in_rev-vdW-DF2": {"copies_by_their_bonds": {"Br to 1 Si and 1 Ta": 6, "Br to 1 Si": 4}}, "search": "The learned potential PET-MAD began 18 scans and 40 guesses with the bonds half made, tried tops in 96 further arrangements of the spectators, and refined the lowest. A further search put DFT's top on the clean face among the spectators. DFT tried only the lowest few paths, and a lower one may exist. Moves between sites, of the spectators too, are taken to be faster than the step.", "known_errors": ["Against 15 barriers of small molecules on Ru, Rh, Ir and NiAl, derived from measurements (three are those of functionals that match molecular beams, one of them RPBE), the mean absolute error was 0.41 eV (46% of the mean size) in rev-vdW-DF2, 0.50 (55%) in r²SCAN+rVV10, 0.35 (39%) in optB88-vdW and 0.16 (18%) in RPBE. On average rev-vdW-DF2 put the 7 from the gas 0.56 eV (77%) too low, the 5 splittings on the surface 0.29 eV (31%) too low and the 3 recombinations 0.28 eV (22%) too high. In rev-vdW-DF2, 29 differences between them of over 0.2 eV (0.87 on average) were 58% off, and 86% had the right sign. So rev-vdW-DF2 missed our pass mark (0.2 eV and 25%, with differences under 50% off and 85% right in sign). RPBE met it. Trends between faces are barely tested. No measured case had a halogen, a precursor or a large ligand, or was on Mo or a silicide.", "In all 26 whole reactions that were checked against tabulated enthalpies (of metal halides, carbonyls and RuO₄), all four methods put the way from the gaseous precursor to the film too far uphill, by a mean 1.6 to 1.9 eV a molecule (47% to 57% of the mean size). Their spread doesn't show this error, and how it's shared among the steps is unknown.", "That check is of clean faces. Among spectators only two values were checked, water's binding among O on Ru and CO's barrier to burning among O on Rh (with 0.44 of a layer, against the measured 0.5), and the mean absolute error was 0.18 eV (20% of the mean size) in rev-vdW-DF2, 0.33 (37%) in r²SCAN+rVV10, 0.18 (21%) in optB88-vdW and 0.27 (30%) in RPBE. These are too few for a pass.", "A lower arrangement may exist. A fragment that is no step's reactant has seldom had such a start.", "Of 161 random states and tops on covered faces, a search twice as long from another seed found one lower by over 0.1 eV for 29 (18%), by 1.12 eV at most, and only a higher one for 25. It found one for 1 of the 2 that had none.", "In 14 random cases with no spin in the narrower cells, VASP's r²SCAN+rVV10 gave the saddles' heights over their two ends within 0.008 eV of this program's on average (1.0% of their mean size), and 0.04 eV at worst."], "outcome": "On the lowest proposed path DFT couldn't converge this step's saddle, so the barrier is only an estimate, which may be too high or too low. The top is no stationary point: DFT relaxed it with its reacting coordinates held where PET-MAD's path was highest, and with springs on any other bond within the adsorbate that was about to part. ", "top_above_the_reactants_eV": {"clean": {"rev-vdW-DF2": 0.18, "r²SCAN+rVV10": 0.21, "optB88-vdW": 0.13, "RPBE": 0.32}}, "top_above_the_free_molecule_eV": {"clean": {"rev-vdW-DF2": -1.98, "r²SCAN+rVV10": -2.01, "optB88-vdW": -1.86, "RPBE": -0.01}}, "in_rev-vdW-DF2": {"apart": {"TaBr5*": "it lies clear of the slab"}, "at_the_top": {"bonds_to_the_slab_Å": {"Br5–Si(s)": [2.34]}, "own_bonds_Å": {"Ta1–Br2": 2.39, "Ta1–Br3": 2.4, "Ta1–Br4": 2.4, "Ta1–Br6": 2.39}, "bader_charge_e": -0.28, "bader_charges_e": {"Ta1": 1.92, "Br2": -0.39, "Br3": -0.42, "Br4": -0.41, "Br5": -0.59, "Br6": -0.39}, "work_function_eV": {"the_layer_alone": 5.16, "with_it": 4.49}, "moment_of_the_cell_μB": 0.62, "wavenumbers_cm-1": "5i 9 14 22 24 27 53 59 60 68 73 76 111 157 236 278 286 290", "to_the_nearest_spectators_Å": ["Br5–Br(l) 3.25", "Br5–Br(l) 3.33", "Br5–Br(l) 3.53"], "structure_Å": "Ta1 0.00 0.00 5.49; Br2 -2.20 -0.01 4.54; Br3 -0.15 1.16 7.59; Br4 0.76 -2.22 5.97; Br5 1.41 -2.34 2.34; Br6 1.50 1.25 4.12; Si(s) 1.39 -2.08 0.02; Br(l) 3.82 -0.24 1.78; Br(l) -0.76 -4.75 1.56; Br(l) -0.93 0.01 1.12"}}, "notes": ["TaBr5* is bound differently on the clean face (Ta to 4 Si and 2 Ta; Br to 1 Si (×2); Br to 1 Ta (×2)), so the two faces' values are of unlike states.", "The two faces' tops are bound in unlike ways, so their difference includes a change of path.", "In RPBE the reactant lies above the free molecule at this structure, so barriers and rates from that state mean little there."], "doubts": ["Some of these results are doubtful; see the notes after them."], "notes_on_the_results": {"doubts": ["In rev-vdW-DF2 1 of 4 starts of TaBr5* on the clean face didn't stay as they were. The lowest of those became TaBr4* + Br*, 0.38 eV above the given state, which may be short-lived.", "Another path has a saddle in rev-vdW-DF2, at +0.63 eV from this top."]}, "run_times": ["a search for a fragment's layers with the learned potential PET-MAD (109 atoms): 3,110 s on 16 vCPUs (AMD EPYC).", "anneals by molecular dynamics, and relaxations with a learned potential, and not DFT (97 atoms): 103 s on one shared H100.", "relaxations with a learned potential, and not DFT (97 atoms): 1 s on one shared H100.", "rev-vdW-DF2 relaxation of a slab in our DFT code, 5 runs (97 atoms): 126 to 215 s each on 16 vCPUs (AMD EPYC, Intel Xeon).", "rev-vdW-DF2 single point on a slab in our DFT code, with a search for lower electronic states, 3 runs (97 atoms): 44 to 422 s each on 16 vCPUs (AMD EPYC).", "a search for a fragment's poses with the learned potential PET-MAD (93 atoms): 1,384 s on 16 vCPUs (AMD EPYC).", "a search for a step's saddles with the learned potential PET-MAD, 3 runs (93 to 103 atoms): 1,029 to 3,211 s each on 16 vCPUs (AMD EPYC, Intel Xeon).", "a search for a fragment's poses among spectators with the learned potential PET-MAD (103 atoms): 2,071 s on 16 vCPUs (Intel Xeon).", "rev-vdW-DF2 search for a saddle and its ends in our DFT code, with the learned potential PET-MAD choosing the steps (103 atoms): 6,817 s on 16 vCPUs (AMD EPYC).", "r²SCAN+rVV10 single point on a slab in our DFT code, with a search for lower electronic states (97 atoms): 391 s on 16 vCPUs (Intel Xeon).", "optB88-vdW single point on a slab in our DFT code, with a search for lower electronic states (97 atoms): 82 s on 16 vCPUs (AMD EPYC).", "RPBE single point on a slab in our DFT code, with a search for lower electronic states (97 atoms): 177 s on 16 vCPUs (Intel Xeon).", "rev-vdW-DF2 single point on a slab in our DFT code, with a search for lower electronic states (103 atoms): 568 s on 32 vCPUs (Intel Xeon).", "r²SCAN+rVV10 single point on a slab in our DFT code, with a search for lower electronic states (103 atoms): 1,061 s on 32 vCPUs (Intel Xeon).", "optB88-vdW single point on a slab in our DFT code, with a search for lower electronic states (103 atoms): 201 s on 32 vCPUs (AMD EPYC).", "RPBE single point on a slab in our DFT code, with a search for lower electronic states (103 atoms): 425 s on 32 vCPUs (Intel Xeon).", "rev-vdW-DF2 force constants of an adsorbate by finite differences in our DFT code (103 atoms): 1,192 s on 16 vCPUs (AMD EPYC)."]}